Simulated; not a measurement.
{"formula": "LaAgO2", "space_group": "R-3m", "property": "dielectric response", "method": {"name": "r²SCAN perturbation theory, at 0 K", "program": "dft", "known_error": "In our tests against measurements, in r²SCAN, electronic permittivities under 5, in transition metals' compounds, were typically 10% off (4 crystals), and static ones under 20 were 4% off (85, mostly measured at room temperature)."}, "notes": ["The indices and the reflectance, at normal incidence, hold well below the gap and above the vibrations, and the polarisability is by Clausius and Mossotti's relation. A single permittivity is a mean over directions, and the single index and the reflectance follow from the mean electronic permittivity. The principal indices are listed lowest first, and the birefringence is their spread.", "Tensors have x along a and y in the plane of a and b, and a Born tensor is that of the atom at its site's listed position, with a row for each direction of the field.", "The listed frequencies are harmonic, at Γ and transverse, with each degenerate set given once. Stability away from Γ wasn't calculated.", "The remaining notes are on the crystal's structure and ground state.", "r²SCAN puts Cu's and Ag's filled d levels too high, so such a compound's gap is typically 0.8 to 1.5 eV too narrow, and can close."], "caution": "Some of these results are doubtful; see the notes after them.", "structure": {"cell": {"a": 3.82, "c": 18.46}, "sites": [["Ag", "3a", 0, 0, 0], ["La", "3b", 0, 0, 0.5], ["O", "6c", 0, 0, 0.1105]], "relaxed_in": "r²SCAN", "starting_structure": "a calculated one from the Materials Project"}, "values": {"static_permittivity": 11.5, "electronic_permittivity": 4.48, "ionic_permittivity": 7.04, "refractive_index": 2.12, "principal_refractive_indices": [2.076, 2.136, 2.136], "birefringence": 0.06, "reflectance_below_the_gap": 0.128, "electronic_polarisability_Å3_per_formula_unit": 9.96, "static_permittivity_tensor": [[13.2, 0, 0], [0, 13.2, 0], [0, 0, 8.13]], "electronic_permittivity_tensor": [[4.56, 0, 0], [0, 4.56, 0], [0, 0, 4.31]], "born_charges_e": [{"site": "Ag", "mean": 0.58, "tensor": [[0.01, 0, 0], [0, 0.01, 0], [0, 0, 1.71]]}, {"site": "La", "mean": 4.15, "tensor": [[4.57, 0, 0], [0, 4.57, 0], [0, 0, 3.3]]}, {"site": "O", "mean": -2.36, "tensor": [[-2.29, 0, 0], [0, -2.29, 0], [0, 0, -2.5]]}], "infrared_active_frequencies_cm-1": [84, 178, 268, 506], "permittivity_that_each_adds": [1.12, 0.62, 4.65, 0.66], "other_optical_frequencies_cm-1": [302, 575], "highest_polar_longitudinal_frequency_cm-1": 614}, "ground_state": {"method": "r²SCAN", "program": "dft", "energy_above_hull_meV_per_atom": 23, "magnetic_order": "none"}, "notes_on_the_results": {"notes": ["The k-mesh may be coarse for the vibrations. It wasn't refined further, since a small error in their forces would change the static permittivity by under 4%.", "Of the 7.04 that the ions add to the mean permittivity, 4.65 comes from the vibration at 268 cm⁻¹ (kinetic energy 87% O and 12% La), 1.12 from that at 84 cm⁻¹ (60% Ag and 39% La) and 0.66 from that at 506 cm⁻¹ (83% O and 17% Ag). The polar vibrations' mean frequency, weighted by what each adds and taken over inverse squares, is 170 cm⁻¹.", "The lowest optical vibration's kinetic energy is 60% Ag and 39% La, and the highest one's 100% O.", "The structure's symmetry forbids piezoelectricity."]}, "run_times": {"this_property": ["r²SCAN DFPT Γ-point phonons, permittivity and Born charges with their ground state (4 atoms, 108 k-points, further k-points of its own for the field's response): 26 s on 4 vCPUs (Intel Xeon)."]}}